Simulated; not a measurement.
{"formula": "La2SbP", "space_group": "P4/mmm", "property": "relaxed structure and formation energy", "method": {"name": "r²SCAN+rVV10", "program": "dft"}, "notes": ["A learned potential took the relaxation's first steps, and DFT finished it. No distortion of lower symmetry was looked for, except any that an order of spins or orbitals brings, so the crystal may be unstable against one.", "The values with spin–orbit coupling rest on a further run, with no atom moved. All the others leave it out.", "The hull is built from a list of measured and predicted phases of these elements, in the same method. Most of those were relaxed by a learned potential and then loosely by DFT, which in a few left the potential's cell as it was.", "A label such as La1 counts that element's sites, in the structure's order.", "Our list of phases has no other structure of this formula, so none was compared."], "caution": "Some of these results are doubtful; see the notes after them.", "structure": {"cell": {"a": 4.459, "c": 6.315}, "sites": [["La", "1a", 0, 0, 0], ["La", "1d", 0.5, 0.5, 0.5], ["Sb", "1b", 0, 0, 0.5], ["P", "1c", 0.5, 0.5, 0]], "relaxed_in": "r²SCAN+rVV10", "before_relaxation": {"source": "a calculated one from the Alexandria database", "space_group": "P4/mmm", "cell": {"a": 4.464, "c": 6.322}, "sites": [["La", "1a", 0, 0, 0], ["La", "1d", 0.5, 0.5, 0.5], ["Sb", "1b", 0, 0, 0.5], ["P", "1c", 0.5, 0.5, 0]]}}, "values": {"formation_energy_eV_per_atom": -1.576, "energy_above_hull_meV_per_atom": 93, "cohesive_energy_eV_per_atom": 5.28, "band_gap_eV": 0.0, "states_at_fermi_level_per_eV_per_atom": 0.04, "unenhanced_sommerfeld_coefficient_mJ_per_K2_per_mol_of_atoms": 0.09, "density_g_per_cm3": 5.69, "volume_Å3_per_atom": 31.39, "magnetic_order": "none", "formation_energy_with_spin_orbit_eV_per_atom": -1.58, "band_gap_with_spin_orbit_eV": 0.0, "states_at_fermi_level_with_spin_orbit_per_eV_per_atom": 0.04, "dimensions_of_bonding": 3, "is_polar": false, "nearest_neighbours_Å": {"La–P": 3.15, "La–Sb": 3.15}, "neighbours": {"La1": "4 P at 3.15 Å and 2 Sb at 3.16 Å", "La2": "4 Sb at 3.15 Å and 2 P at 3.16 Å", "Sb": "6 La (4 at 3.15 and 2 at 3.16 Å) [octahedron]", "P": "6 La (4 at 3.15 and 2 at 3.16 Å) [PLa₆ octahedron]"}, "lowest_mixture_of_other_formulas": [{"formula": "LaP", "space_group": "Fm-3m", "share_of_atoms": 0.5, "formation_energy_eV_per_atom": -1.819, "structure_is_from": "the Materials Project"}, {"formula": "LaSb", "space_group": "Fm-3m", "share_of_atoms": 0.5, "formation_energy_eV_per_atom": -1.52, "structure_is_from": "the Materials Project"}], "energy_above_that_mixture_meV_per_atom": 93}, "notes_on_the_results": {"notes": ["The states at the Fermi level are averaged over about 0.1 eV. Its bands overlap so little that this average may be what gives it most of them, so they and the Sommerfeld coefficient are only rough.", "Through its 4 P, La1 shares edges with 4 La, and corners with 12 La (La–P–La 90 to 180°). Through its 2 P, La2 shares corners with 10 La (La–P–La 90 to 180°). That count leaves out Sb.", "The formation energy is relative to double hcp La, rhombohedral Sb and black P (measured enthalpies usually start from red P or else from white P, which lies higher).", "No lower state came from starting with parallel spins.", "It has no gap, as the valence and conduction bands overlap, by at least 0.13 eV.", "With spin–orbit coupling it has no gap, as the valence and conduction bands overlap by at least 0.21 eV. Without it there is none, as they overlap by at least 0.13 eV. The two overlaps come from different k-points, so a change in them needn't all be the coupling's.", "Its bands, in r²SCAN+rVV10, touch or overlap only slightly, and that functional can close a real gap."], "on_the_method": {"known_error": "On compounds with a large volume per atom in our tests, it missed measured formation enthalpies by 0.06 eV per atom and volumes by 1.7% on average. Its competing phases and elements may have used any of our builds. Put on one zero, their energies agreed within 0.13 meV per atom in nine of ten, but about one magnetic run in fifty ended in another state."}}, "run_times": {"relaxation_and_ground_state": ["The learned potential PET-MAD, first guess at the structure, which DFT may not use (4 atoms): 12 s on 4 vCPUs (AMD EPYC).", "r²SCAN+rVV10 single point, 4 runs (4 atoms): from 4 s (256 k-points, light settings) to 11 s (72 k-points, spin-polarised) on 4 vCPUs, summing to 30 s.", "r²SCAN+rVV10 relaxation (4 atoms, 294 k-points, 3 steps): 10 s on 4 vCPUs (Intel Xeon).", "r²SCAN+rVV10 relaxation (4 atoms, 1,694 k-points, 4 steps): 6 s on 16 vCPUs (AMD EPYC).", "r²SCAN+rVV10 single point with band energies, 2 runs (4 atoms, 392 k-points): 7 s (bands at 12 k-points) and 12 s (bands at 186 k-points) on 4 vCPUs (Intel Xeon).", "r²SCAN+rVV10 single point with band energies (4 atoms, 392 k-points, bands at 531 k-points): 5 s on 16 vCPUs (Intel Xeon).", "r²SCAN+rVV10 single point with density of states (4 atoms, 1,521 k-points): 18 s on 4 vCPUs (Intel Xeon).", "r²SCAN+rVV10+SOC single point with density of states (4 atoms, 1,521 k-points): 13 s on 16 vCPUs (AMD EPYC).", "r²SCAN+rVV10+SOC single point with band energies (4 atoms, 1,521 k-points, bands at 11 k-points): 14 s on 16 vCPUs (Intel Xeon).", "Together these used 16 vCPU-minutes."]}}